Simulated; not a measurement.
{"formula": "BiIn2RuO8", "space_group": "Cmmm", "property": "electric field gradients and quadrupole couplings", "method": {"name": "r²SCAN", "program": "dft", "known_error": "In our tests on 74 crystals, none a known magnet or with a U, 83 quadrupole couplings lay typically 10% from the measured ones, but small ones can be far off, and in four salts with nearly degenerate d orbitals Fe's Mössbauer splittings were mostly 1.6 to 3 times too large."}, "notes": ["The gradients are for atoms at rest. Vzz is the tensor's principal value of largest size. A coupling is the size of eQVzz/h, for the isotope's tabulated quadrupole moment Q (Stone, IAEA, INDC(NDS)-0833, 2021, and for Bi arXiv:2503.19488). A site's number counts its element's sites in the structure's order. The gradients are calculated with harder PAW data than usual, which can change the gradients at elements other than Bi by about a tenth.", "Spin–orbit coupling is left out, which can move the gradients at and beside Bi and In. In our tests it moved some heavy elements' by next to nothing, and Bi's in Bi₂Se₃ by over half.", "The gradients are those of the magnetic state, whose order, uneven filling of the orbitals or slight distortion can give a site a gradient or an asymmetry that the structure's symmetry forbids. Where it makes a site's atoms differ, the largest is given. An NQR line leaves out the hyperfine field of that order, which would split it.", "The remaining notes are on the crystal's structure and ground state.", "The magnetic orders were compared without spin–orbit coupling, which is strong on Ru, and can change which is lowest.", "r²SCAN can choose the wrong magnetic order, or give one to a crystal that really has none."], "caution": "Some of these results are doubtful; see the notes after them.", "structure": {"cell": {"a": 6.729, "b": 6.881, "c": 6.532}, "sites": [["Bi", "2a", 0, 0, 0], ["In", "4l", 0, 0.5, 0.2555], ["Ru", "2d", 0, 0, 0.5], ["O", "4g", 0.3076, 0, 0], ["O", "4h", 0.2799, 0, 0.5], ["O", "8n", 0, 0.1855, 0.2711]], "relaxed_in": "r²SCAN", "starting_structure": "a calculated one from the Alexandria database"}, "values": {"sites": {"Bi": {"Vzz_1e21_V_per_m2": 39.5, "asymmetry": 0.46, "Vzz_axis": "along b", "isotope": "209Bi", "quadrupole_coupling_size_MHz": 403, "highest_NQR_line_MHz": 65.9}, "In": {"Vzz_1e21_V_per_m2": -3.75, "asymmetry": 0.01, "isotope": "115In", "quadrupole_coupling_size_MHz": 70.0, "highest_NQR_line_MHz": 11.7}, "Ru": {"Vzz_1e21_V_per_m2": -18.7, "asymmetry": 0.29, "isotope": "101Ru", "quadrupole_coupling_size_MHz": 208, "highest_NQR_line_MHz": 61.4}, "O1": {"Vzz_1e21_V_per_m2": -9.01, "asymmetry": 0.98, "isotope": "17O", "quadrupole_coupling_size_MHz": 5.58, "highest_NQR_line_MHz": 1.48}, "O2": {"Vzz_1e21_V_per_m2": 4.74, "asymmetry": 0.45, "isotope": "17O", "quadrupole_coupling_size_MHz": 2.93, "highest_NQR_line_MHz": 0.849}, "O3": {"Vzz_1e21_V_per_m2": -9.4, "asymmetry": 0.48, "isotope": "17O", "quadrupole_coupling_size_MHz": 5.82, "highest_NQR_line_MHz": 1.68}}}, "ground_state": {"method": "r²SCAN", "program": "dft", "energy_above_hull_meV_per_atom": 42, "magnetic_order": "antiferromagnetic"}, "notes_on_the_results": {"notes": ["By Löwdin's projections, Bi's p orbital along the axis of Vzz holds 0.51 electrons, and the two across it 0.55 each on average. These counts move charge from anions to cations, so they compare only between sites with like neighbours, and to about 0.03 electron. In our tests an imbalance of under 0.2 electron followed the gradient poorly.", "Where the asymmetry is near 1, Vzz's sign and axis say little.", "The remaining notes are on the crystal's structure and ground state.", "Without a U, the gap in r²SCAN of a compound with moments on an open d shell can be several times too narrow."]}, "run_times": {"this_property": ["r²SCAN single point with electric field gradients (24 atoms, 288 k-points, spin-polarised, 800 eV cutoff): 2.5 min on 16 vCPUs (AMD EPYC).", "r²SCAN single point (24 atoms, 288 k-points, spin-polarised): 81 s on 16 vCPUs (AMD EPYC).", "Together these used 62 vCPU-minutes."]}}